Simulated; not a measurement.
{"formula": "Ca(OH)2", "space_group": "P-3m1", "property": "the electronic and static permittivities, Born charges and optical vibrations at Γ", "method": {"name": "the dielectric response, starting from the crystal as relaxed in PBE+D3", "program": "our DFT code", "run_in": "PBE+D3", "as_run": ["Our DFT code calculated the response to a field and the vibrations at Γ by perturbation theory in PBE+D3, for the relaxed crystal."], "by_quantity": ["birefringence: PBE+D3, of the electrons alone, at long wavelengths; in size", "refractive index: PBE+D3, of the electrons alone, at long wavelengths"], "in_general": "Perturbation theory gives the electronic permittivity and, except in most magnets, the Born charges. Where it can't take the ground state's functional, another stands in. Harmonic vibrations give the ions' part. Against measurements, r²SCAN's electronic permittivity was typically 5% off (HSE06's 2%), at worst 31% high or 66% low, and the top frequency 3%. Across 120 crystals, r²SCAN's static permittivity was typically 4% off below 20, and 21% above. Our DFT code gives the electrons' response and force constants. A repeat uses VASP. Our own scripts take slopes where runs give only forces or Berry phases, impose symmetry and sum rules, find the modes, and apply Gonze and Lee's formulas."}, "notes": ["Our DFT code calculated the response to a field and the vibrations at Γ by perturbation theory in PBE+D3, for the relaxed crystal."], "structure": {"cell": {"a": 3.587, "c": 4.774}, "sites": [["Ca", "1a", 0, 0, 0], ["O", "2d", "1/3", "2/3", 0.2396], ["H", "2d", "1/3", "2/3", 0.443]], "relaxed_in": "PBE+D3", "starting_structure": "a measured one from the Crystallography Open Database"}, "values": {"electronic_permittivity": 2.72, "static_permittivity": 9.6, "refractive_index": 1.651, "birefringence": 0.067, "lowest_optical_vibration_at_Γ_in_cm⁻¹": 249, "highest_vibration_at_Γ_without_the_longitudinal_shift_in_cm⁻¹": 3696, "highest_vibration_at_Γ_with_the_longitudinal_shift_in_cm⁻¹": 3710}, "notes_on_the_results": {"notes": ["Electronic permittivity ε∞, with the ions held: 2.80 in the plane of a and b and 2.58 along c, with a mean of 2.72. Well below the gap and above the vibrations, the mean gives a refractive index of 1.651, and the birefringence is 0.067, with the lower index for a field along c.", "Born charges in e, as means over directions: Ca +2.30, O −1.52, H +0.37.", "Static permittivity, with the ions free and the cell held: 12.2 in the plane of a and b and 4.48 along c, with a mean of 9.61. Of the 6.88 that the ions add to the mean, 5.46 comes from the vibration at 270 cm⁻¹ (kinetic energy 56% O and 37% Ca), 0.79 from that at 335 cm⁻¹ (91% H) and 0.63 from that at 340 cm⁻¹ (51% O and 46% Ca). The polar vibrations' mean frequency, weighted by what each adds and taken over inverse squares, is 281 cm⁻¹.", "Optical vibrations at Γ, without the longitudinal shift, in cm⁻¹: 249 (×2), 270* (×2), 335* (×2), 340*, 371, 706 (×2), 3673, 3696*. Those marked * are infrared-active. The lowest one's kinetic energy is 99% O, and the highest one's 94% H. With the field that a long polar wave brings, the highest frequency in any direction is 3710 cm⁻¹."]}, "run_times": {"this_calculation": ["Our DFT code, PBE+D3 DFPT Γ-point phonons, permittivity and Born charges with their ground state (5 atoms, 240 k-points): 8 s on 4 vCPUs (AMD EPYC)."]}}